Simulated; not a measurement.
{"formula": "YNb3(PO4)6", "space_group": "R3", "property": "electronic permittivity and Born charges", "method": {"name": "HSE06 perturbation theory, with the ions held, on the structure from r²SCAN", "program": "dft", "known_error": "In our tests of HSE06 on 19 crystals without moments, the electronic permittivity was typically 2% from the measured one, and at worst 35% too low."}, "notes": ["The indices and the reflectance, at normal incidence, hold well below the gap and above the vibrations, and the polarisability is by Clausius and Mossotti's relation. A single permittivity is a mean over directions, and the single index and the reflectance follow from the mean electronic permittivity. The principal indices are listed lowest first, and the birefringence is their spread.", "Tensors have x along a and y in the plane of a and b, and a Born tensor is that of the atom at its site's listed position, with a row for each direction of the field. An element's sites are numbered in the structure's order.", "The structure's stability wasn't tested in HSE06.", "The remaining notes are on the crystal's structure and ground state.", "In a wide-gap oxide of Ti, V, Nb, Ta, Mo or W, the gap in r²SCAN is typically 0 to 15% below the measured edge of absorption, by our tests."], "structure": {"cell": {"a": 8.778, "c": 22.392}, "sites": [["Y", "3a", 0, 0, -0.0001], ["Nb", "3a", 0, 0, 0.222], ["Nb", "3a", 0, 0, 0.5038], ["Nb", "3a", 0, 0, 0.7222], ["P", "9b", 0.0475, 0.3802, 0.7804], ["P", "9b", 0.0708, 0.6871, 0.2799], ["O", "9b", 0.0126, 0.1974, 0.4593], ["O", "9b", 0.0284, 0.8375, 0.2734], ["O", "9b", 0.0532, 0.2074, 0.7702], ["O", "9b", 0.055, 0.2235, 0.0607], ["O", "9b", 0.1546, 0.7287, 0.6171], ["O", "9b", 0.1587, 0.4705, 0.8367], ["O", "9b", 0.1749, 0.6983, 0.2236], ["O", "9b", 0.1905, 0.7279, 0.3352]], "relaxed_in": "r²SCAN", "starting_structure": "a guess, made by putting other elements into another crystal's structure, and relaxing or resizing it with learned potentials"}, "values": {"electronic_permittivity": 3.04, "refractive_index": 1.74, "principal_refractive_indices": [1.72, 1.754, 1.754], "birefringence": 0.034, "reflectance_below_the_gap": 0.073, "electronic_polarisability_Å3_per_formula_unit": 48.1, "electronic_permittivity_tensor": [[3.08, 0, 0], [0, 3.08, 0], [0, 0, 2.96]], "born_charges_e": [{"site": "Y", "mean": 4.22, "tensor": [[4.32, -0.28, 0], [0.28, 4.32, 0], [0, 0, 4.02]]}, {"site": "Nb1", "mean": 7.08, "tensor": [[7.33, -0.15, 0], [0.15, 7.33, 0], [0, 0, 6.57]]}, {"site": "Nb2", "mean": 6.83, "tensor": [[6.99, -0.37, 0], [0.37, 6.99, 0], [0, 0, 6.5]]}, {"site": "Nb3", "mean": 7.01, "tensor": [[6.82, -0.61, 0], [0.61, 6.82, 0], [0, 0, 7.41]]}, {"site": "P1", "mean": 4.73, "tensor": [[4.98, 0.45, -0.16], [-0.24, 5.03, 1.07], [-1.32, 1.05, 4.18]]}, {"site": "P2", "mean": 4.62, "tensor": [[5.26, -0.32, 0.11], [-1.01, 3.97, -0.31], [0.72, -1.1, 4.63]]}, {"site": "O1", "mean": -2.37, "tensor": [[-2.2, 1.49, -0.63], [1.6, -3.26, 1.14], [-0.88, 1.55, -1.66]]}, {"site": "O2", "mean": -2.44, "tensor": [[-2.71, 1.9, -1.07], [1.64, -2.83, 1.12], [-1.01, 1.28, -1.79]]}, {"site": "O3", "mean": -2.47, "tensor": [[-1.59, 1.24, 0.57], [1.16, -3.93, -1.43], [0.84, -1.88, -1.89]]}, {"site": "O4", "mean": -1.82, "tensor": [[-1.54, 0.33, 0.36], [0.43, -1.83, -0.67], [0.3, -0.74, -2.09]]}, {"site": "O5", "mean": -1.9, "tensor": [[-2.93, 0.18, -0.59], [0.33, -1.32, 0.06], [-0.86, -0.06, -1.44]]}, {"site": "O6", "mean": -2.29, "tensor": [[-1.66, -0.98, -0.97], [-0.91, -2.67, -1.78], [-0.65, -1.46, -2.53]]}, {"site": "O7", "mean": -2.2, "tensor": [[-2.91, 0.26, 1.75], [0.42, -1.04, -0.23], [1.4, 0.02, -2.66]]}, {"site": "O8", "mean": -2.24, "tensor": [[-2.74, 0.2, -1.64], [0.36, -1.05, 0.29], [-1.76, 0.2, -2.92]]}]}, "ground_state": {"method": "r²SCAN", "program": "dft", "energy_above_hull_meV_per_atom": 0, "magnetic_order": "none"}, "run_times": {"this_property": ["HSE06 single point (34 atoms, 9 k-points): 25 s on 16 vCPUs (Intel Xeon).", "HSE06 DFPT permittivity and Born charges with their ground state (34 atoms, 9 k-points, further k-points of its own for the field's response): 89 s on 32 vCPUs (Intel Xeon).", "Together these used 54 vCPU-minutes."]}}